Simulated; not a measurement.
{"formula": "TlSrPuBr6", "space_group": "P-31c", "property": "band gap", "method": {"name": "HSE06, without phonons or spin–orbit coupling", "program": "dft", "known_error": "We have no test on such magnets, and in our tests on four magnetic dioxides of actinides HSE06 missed the measured gap by 0.3 eV on average."}, "notes": ["The least direct gap is taken within one spin.", "Spin–orbit coupling, which is left out, splits a partly filled f shell, and may change this gap markedly.", "The remaining notes are on the crystal's structure and ground state.", "A partly filled 5f shell has several states in r²SCAN, and a calculation can end in one that is up to 0.1 eV per atom above the lowest, with another gap and another ranking of the magnetic orders.", "r²SCAN puts the filled 5f levels of plutonium too high and the empty ones too low, so the real gap may be much wider than r²SCAN's, as it was by 1.5 to 2 eV in our tests of three dioxides.", "r²SCAN+rVV10 can choose the wrong magnetic order, or give one to a crystal that really has none."], "caution": "The crystal's structure or ground state is in some doubt; see the notes after the results.", "structure": {"cell": {"a": 7.713, "c": 13.308}, "sites": [["Tl", "2b", 0, 0, 0], ["Sr", "2c", "1/3", "2/3", 0.25], ["Pu", "2d", "2/3", "1/3", 0.25], ["Br", "12i", 0.0156, 0.3718, 0.627]], "relaxed_in": "r²SCAN+rVV10", "starting_structure": "a calculated one from the Alexandria database"}, "values": {"band_gap_eV": 3.35, "gap_type": "indirect", "valence_top_at": "Γ", "conduction_bottom_at": "M", "least_direct_gap_eV": 3.4, "least_direct_gap_at": "Γ", "band_gap_with_spin_orbit_eV": null}, "ground_state": {"method": "r²SCAN+rVV10", "program": "dft", "energy_above_hull_meV_per_atom": 65, "band_gap_eV": 1.09, "band_gap_with_spin_orbit_eV": 0.93, "magnetic_order": "ferromagnetic", "kind_of_order_is_decided_in_this_method": false}, "notes_on_the_results": {"notes": ["Both edges belong to the majority spin.", "HSE06 with spin–orbit coupling isn't set up here for magnets. The change that the coupling makes in r²SCAN+rVV10 would leave a gap of 3.19 eV, but what it does to this partly filled shell there needn't hold in HSE06.", "The remaining notes are on the crystal's structure and ground state.", "The ground state's moments on plutonium are the spins alone, without the orbital moments that spin–orbit coupling brings. The real moments on plutonium, and their order, may be quite different, or they may vanish.", "The magnetic order is undecided, since the lowest states are too close to rank with confidence.", "A distortion to a lower symmetry strains the crystal by up to 0.3% and shifts atoms by up to 0.02 Å, which is averaged out in the structure that is given."]}, "run_times": {"this_property": ["HSE06 single point with band energies, 2 runs (18 atoms, 12 k-points, bands at 5 k-points, spin-polarised): 10 to 13 min each on 32 vCPUs (Intel Xeon).", "PBEsol+U single point, 2 runs (18 atoms, 4 k-points, spin-polarised): 67 s to 1.8 min each on 4 vCPUs (Intel Xeon).", "PBEsol+U search for the lowest filling of the orbitals (18 atoms, 4 k-points, spin-polarised, light settings): 5.3 min on 4 vCPUs (Intel Xeon).", "Together these used 13 vCPU-hours."]}}